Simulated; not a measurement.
{"formula": "NaSi", "space_group": "C2/c", "property": "point defect", "of": {"defect": "Ga on Si's site", "site": ["Si", "8f", 0.0644, 0.1973, 0.6912]}, "method": {"name": "r²SCAN supercell at one k-point, searched from several starting structures in PBEsol, corrected for its size, and set against HSE06's band edges", "program": "VASP 6.6.1, with our DFT code for the band edges and the permittivity, and pydefect 0.10.1 for the correction", "known_error": "Twenty-four acceptors' levels were 0.26 eV from measured ones on average, and mostly too deep; formation energies were 0.5 eV off for Schottky and Frenkel pairs, nearly all in halides, and a like calculation of neutral oxygen vacancies was 0.8 eV off."}, "notes": ["Aligned by the mean electrostatic potential, HSE06's valence-band top lies 0.19 eV below r²SCAN's, and its conduction-band bottom 0.01 eV below r²SCAN's, whose gap is 1.50 eV with the supercell's settings. Unless it is said below, a deep level stays put while those edges move, so its depth changes by that edge's shift.", "Only the nearest neighbours are listed, so longer bonds may be left out.", "The remaining notes are on the crystal's structure and ground state.", "The gap in r²SCAN is typically 20 to 30% too narrow, by our tests."], "values": {"host_band_gap_eV": 1.68, "stable_charges": [1, 0, -1], "transition_levels": [{"charges": "+1/0", "above_valence_band_eV": 0.29, "below_conduction_band_eV": 1.39}, {"charges": "0/-1", "above_valence_band_eV": 0.69, "below_conduction_band_eV": 0.99}], "formation_energy_with_fermi_level_at_valence_band_top_eV": {"+1": 0.49, "0": 0.77, "-1": 1.46}, "formation_energy_with_fermi_level_in_mid_gap_eV": 0.62, "growth_for_these_energies": {"favours_the_defect": "most", "chemical_potentials_from_elements_at_0_K_eV": {"Ga": -0.34, "Si": -0.12}, "in_equilibrium_with": ["solid NaGa (structure by analogy)"]}, "unpaired_electrons": {"+1": 0, "0": 1, "-1": 0}, "capture_of_a_carrier": {"charge_before": 0, "captures": "electron", "zero_phonon_line_eV": 0.99, "relaxation_energy_eV": 0.39, "mean_phonon_energy_meV": 23, "huang_rhys_factor": 17.0, "classical_barrier_to_nonradiative_capture_eV": 0.23, "emission_peak_if_radiative_eV": 0.6, "emission_width_at_300_K_eV": 0.34}}, "structure": {"cell": {"a": 12.096, "b": 6.43, "c": 11.062, "beta": 118.26}, "sites": [["Na", "8f", 0.1348, 0.0907, 0.4563], ["Na", "8f", 0.1455, 0.3358, 0.1439], ["Si", "8f", 0.0644, 0.1973, 0.6912], ["Si", "8f", 0.0951, 0.4557, 0.8583]], "relaxed_in": "r²SCAN", "starting_structure": "a measured one from the Crystallography Open Database"}, "ground_state": {"method": "r²SCAN", "program": "our DFT code", "energy_above_hull_meV_per_atom": 0, "magnetic_order": "none"}, "notes_on_the_results": {"notes": ["Charges from +1 to −1 were calculated, in a supercell of 48 atoms whose images lie 11.1 Å apart. There, at one mean-value k-point, away from Γ, VASP relaxed ten defect structures with PBEsol, and then, with r²SCAN, the best at each charge that the defect held. A relaxation stops, often at its first step in the second functional, once it is predicted to gain under 4 meV more in the first or 8 meV in the second, and that gain is counted. One that runs out of steps may have up to 50 meV left. The size correction (after Kumagai and Oba) uses a static permittivity of 12.3 to 16.2 by axis. Of two sites it is on the one that is lowest at a charge of −1, by 0.00 eV in PBEsol. Its other charges were started only there, and on another site its levels may differ.", "At a charge of −1, it has 3 Si at 2.50 to 2.64 Å and 2 Na at 2.83 to 3.01 Å, where Si had 3 Si at 2.38 to 2.46 Å and 2 Na at 2.86 to 3.10 Å. At a charge of 0, with one unpaired electron and 53% of the atoms' spin on one Si and one Ga, it has 3 Si at 2.49 to 2.89 Å and 1 Na at 2.91 Å, where Si had 3 Si at 2.38 to 2.46 Å and 1 Na at 2.86 Å, and lies 0.3 Å off the site. At a charge of +1, it has 2 Si at 2.45 Å and 1 Na at 3.01 Å, where Si had 3 Si at 2.38 to 2.46 Å and 1 Na at 2.86 Å (of which 1 Si is now 3.20 Å away), and lies 0.6 Å off the site.", "At a charge of 0 the defect can capture an electron from the conduction-band bottom, which frees 0.99 eV. The atoms then move, by 3.5 amu^½ Å in mass-weighted distance, and give 0.39 eV to phonons, so the emission peaks at 0.60 eV. Of that relaxation, 0.11 eV is the correction for the cell's size, mostly for the ions' polarisation beyond it. The motion and its forces are only those within the cell. By the forces that set off that motion, the phonons' mean energy is 23 meV, and so the Huang–Rhys factor is 17. That makes the band 0.22 eV wide at half its height in the cold, and 0.34 eV at 300 K. The two states' parabolas cross 0.23 eV up, which is the classical barrier to capture without light. Any error in HSE06's gap passes into these energies. Stiff modes rule the phonons' mean energy, so the Huang–Rhys factor is a lower bound. In our tests in GaN, this method's emission peaks were 0.15 to 0.9 eV too low.", "With the Fermi level less than 0.22 eV below the conduction-band bottom its energy is below zero, so it would form until it had pushed the Fermi level back."]}, "run_times": {"this_property": ["Our DFT code, r²SCAN single point (16 atoms, 24 k-points): 5 s on 4 vCPUs (AMD EPYC).", "Our DFT code, HSE06 single point with band energies (16 atoms, 60 k-points, bands at 4 k-points): 2.6 min on 32 vCPUs (Intel Xeon).", "Our DFT code, r²SCAN single point with band energies (16 atoms, 60 k-points, bands at 4 k-points): 8 s on 4 vCPUs (AMD EPYC 9R45).", "Our DFT code, r²SCAN DFPT Γ-point phonons, permittivity and Born charges with their ground state (16 atoms, 48 k-points, further k-points of its own for the field's response): 78 s on 16 vCPUs (AMD EPYC).", "pydefect, finite-size charge corrections, 17 runs: 2 to 4 s each on 4 vCPUs, summing to 47 s.", "Its runs, timed or not, include those on the perfect crystal, and any on an element, but not those behind its hull of competing phases."]}}